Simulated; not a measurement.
{"formula": "C5H5Cs", "space_group": "Pnma", "property": "large polarons", "method": {"name": "r²SCAN+rVV10, by Fröhlich's model and Feynman's solution of it, from the band masses, the Born charges and the vibrations at Γ, with the response to a field in r²SCAN", "program": "dft", "known_error": "In our tests on six simple semiconductors and halides, the electrons' coupling lay within 20% of the value that follows from measurements in five (listed by Devreese, arXiv:cond-mat/0004497) and was half of it in CuCl (whose measured phonon we took from memory), and holes, edges of d or f bands and compounds of Pb, Bi or Po weren't tested."}, "notes": ["Masses are in electron masses, at the polar phonons' energy from each band edge, and α is the Fröhlich coupling. The model leaves out short-range forces, which can trap a carrier whatever its α.", "Here k is in the reciprocal vectors of the cell that is given.", "The remaining notes are on the crystal's structure and ground state.", "The gap in r²SCAN+rVV10 is typically 20 to 30% too narrow, by our tests."], "structure": {"cell": {"a": 11.371, "b": 8.57, "c": 5.498}, "sites": [["Cs", "4c", 0.138, 0.25, 0.0188], ["C", "4c", 0.4265, 0.25, 0.0635], ["C", "8d", 0.1026, 0.6165, 0.7011], ["C", "8d", 0.1498, 0.6675, 0.9252], ["H", "4c", 0.4588, 0.25, 0.8786], ["H", "8d", 0.0904, 0.4975, 0.6394], ["H", "8d", 0.1796, 0.5954, 0.075]], "relaxed_in": "r²SCAN+rVV10", "starting_structure": "a measured one from the Crystallography Open Database"}, "values": {"electron_frohlich_coupling": 3.54, "electron_polaron_binding_meV": 79, "electron_polaron_mass_m_e": 3.6, "hole_frohlich_coupling": null, "hole_polaron_binding_meV": null, "hole_polaron_mass_m_e": null, "mean_longitudinal_polar_phonon_meV": 22}, "ground_state": {"method": "r²SCAN+rVV10", "program": "dft", "energy_above_hull_meV_per_atom": 49, "magnetic_order": "none"}, "notes_on_the_results": {"notes": ["ε∞ is 2.85 and ε₀ is 4.12, and 1/ε∞ − 1/ε₀, as a mean over directions, is 0.108. The longitudinal polar modes that screen most lie between 12 and 87 meV. One mean stands for them only roughly.", "Electrons, at Γ: the conductivity mass is 1.4, and α uses ⟨√m⟩² = 1.5. Summed over the polar modes, α is 3.54, and with a mean phonon of 21 meV the length √(ħ/2mω) is 10.9 Å. The polaron is bound by 78.9 meV, and its mass is 3.6. With the band's anisotropy, the coupling is taken to add to the polaron's mass as α = 4.08 would in a round band. By direction and band, the masses run from about 0.85 to 4.7 or more, so one mass stands for them only roughly.", "Holes, at the zone-boundary point k = (0.5, 0, 0): the conductivity mass is 3.7, and α uses ⟨√m⟩² = 4.8, over 2 bands. Summed over the polar modes, α is 6.29, and with a mean phonon of 22 meV the length √(ħ/2mω) is 5.9 Å. The polaron is bound by 159 meV, and its mass is 120. With the band's anisotropy, the coupling is taken to add to the polaron's mass as α = 8.03 would in a round band. The bands' mixing, which is left out, would make the polaron heavier. By direction and band, the masses run from about 2.2 to 67 or more, so one mass stands for them only roughly. The polaron's binding and mass are unsure, since so strongly coupled a carrier may well trap itself and hop, which a large polaron's model doesn't describe. None of these numbers for the holes counts as a value, since in r²SCAN+rVV10 another valley at a point near k = (0.49, 0.36, 0.5), or a flat stretch of the band, lies within 0.05 eV of their edge, and the model leaves that out.", "The remaining notes are on the crystal's structure and ground state.", "Its volume ends 7% smaller than in the measured structure from which it began. The calculation leaves out thermal and zero-point expansion."]}, "run_times": {"this_property": ["r²SCAN+rVV10 finite-difference Γ-point phonons with their ground state (44 atoms, 24 k-points): 4.1 min on 16 vCPUs (Intel Xeon).", "r²SCAN DFPT permittivity and Born charges with their ground state (44 atoms, 24 k-points, further k-points of its own for the field's response): 18 s on 16 vCPUs (AMD EPYC).", "r²SCAN+rVV10 single point with band energies, 4 runs (44 atoms, 24 k-points): from 10 s (bands at 19 k-points) to 34 s (bands at 56 k-points) on 16 vCPUs (Intel Xeon), summing to 75 s.", "Together these used 90 vCPU-minutes."]}}